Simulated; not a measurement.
{"formula": "Zr2Cr4Ga3C3", "space_group": "C2/c", "property": "altermagnetism and spin splitting", "method": {"name": "r²SCAN", "program": "dft", "known_error": "Its classing of a given order agreed with a second analysis for all 137 antiferromagnets in our tests, so it is as sure as the calculated order and structure."}, "notes": ["The remaining notes are on the crystal's structure and ground state.", "r²SCAN can give a metal moments that are too large, or that the real one lacks, and can choose the wrong order."], "structure": {"cell": {"a": 9.063, "b": 5.234, "c": 13.185, "beta": 103.33}, "sites": [["Zr", "8f", 0.0429, 0.0811, 0.8876], ["Cr", "8f", 0.1091, 0.4111, 0.0768], ["Cr", "8f", 0.227, 0.4192, 0.4231], ["Ga", "4e", 0, 0.4431, 0.25], ["Ga", "8f", 0.2368, 0.1524, 0.2504], ["C", "4c", 0.25, 0.25, 0], ["C", "8f", 0.0857, 0.257, 0.4999]], "relaxed_in": "r²SCAN", "starting_structure": "a calculated one from the Open Quantum Materials Database"}, "values": {"is_altermagnet": false, "largest_spin_moment_within_a_sphere_μB": 1.5, "best_other_order_less_best_altermagnet_meV_per_magnetic_atom": -66}, "ground_state": {"method": "r²SCAN", "program": "dft", "energy_above_hull_meV_per_atom": 0, "magnetic_order": "antiferromagnetic"}, "notes_on_the_results": {"notes": ["In the calculated order, spins are opposed in all of the Cr1–Cr1 pairs at 2.65 Å and in all of the Cr2–Cr2 pairs at 2.65 Å. An element's sites are numbered as they come in the structure. The real crystal's pattern can be another.", "It isn't an altermagnet, since an inversion takes one spin's atoms to the other's, which makes the two spins' bands the same at every k-point. Of the orders that were searched, the best altermagnet lies 66 meV per Cr higher. That compares the best order of each sort on the structure and k-points of the search's rougher runs, and so leaves out what each gains by relaxing."]}}